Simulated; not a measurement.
{"formula": "CaPtSn", "space_group": "Pnma", "property": "Raman spectrum", "method": {"name": "harmonic modes at Γ, from force constants by perturbation theory in r²SCAN", "program": "The DFT code, with our own scripts for the modes and their symmetries", "known_error": "In our tests on 8 metals, half of 23 measured Raman lines were met within 2.1%, but three were 13 to 15% off."}, "notes": ["The lines' areas aren't calculated.", "The k-points can move a metal's low modes far: in our tests a denser mesh raised one by half in one metal, and made a large imaginary one real in another.", "The values leave out spin–orbit coupling."], "caution": "Some of these results are doubtful; see the notes after them.", "values": {"lines_allowed_by_symmetry": 18, "strongest_line_cm-1": null, "strongest_line_percent_of_area": null, "strongest_line_efficiency_1e-9_per_cm_per_sr": null, "total_efficiency_1e-9_per_cm_per_sr": null, "lines": [{"frequency_cm-1": 46, "symmetry": "Ag", "kinetic_energy_and_motion": "Pt 66%, Sn 29%"}, {"frequency_cm-1": 60, "symmetry": "B3g", "kinetic_energy_and_motion": "Pt 74%, Sn 26%"}, {"frequency_cm-1": 68, "symmetry": "B1g", "kinetic_energy_and_motion": "Pt 76%, Sn 22%"}, {"frequency_cm-1": 71, "symmetry": "Ag", "kinetic_energy_and_motion": "Pt 83%, Sn 16%"}, {"frequency_cm-1": 89, "symmetry": "B2g", "kinetic_energy_and_motion": "Pt 88%"}, {"frequency_cm-1": 102, "symmetry": "B2g", "kinetic_energy_and_motion": "Pt 84%"}, {"frequency_cm-1": 112, "symmetry": "Ag", "kinetic_energy_and_motion": "Sn 63%, Pt 20%, Ca 16%"}, {"frequency_cm-1": 129, "symmetry": "B1g", "kinetic_energy_and_motion": "Sn 44%, Ca 37%, Pt 19%"}, {"frequency_cm-1": 130, "symmetry": "B2g", "kinetic_energy_and_motion": "Sn 64%, Pt 23%"}, {"frequency_cm-1": 135, "symmetry": "B2g", "kinetic_energy_and_motion": "Sn 85%"}, {"frequency_cm-1": 147, "symmetry": "Ag", "kinetic_energy_and_motion": "Ca 93%"}, {"frequency_cm-1": 155, "symmetry": "B3g", "kinetic_energy_and_motion": "Sn 62%, Pt 22%, Ca 16%"}, {"frequency_cm-1": 163, "symmetry": "Ag", "kinetic_energy_and_motion": "Sn 67%, Pt 28%"}, {"frequency_cm-1": 178, "symmetry": "B3g", "kinetic_energy_and_motion": "Ca 84%"}, {"frequency_cm-1": 191, "symmetry": "B2g", "kinetic_energy_and_motion": "Ca 97%"}, {"frequency_cm-1": 196, "symmetry": "B1g", "kinetic_energy_and_motion": "Ca 62%, Sn 34%"}, {"frequency_cm-1": 200, "symmetry": "Ag", "kinetic_energy_and_motion": "Ca 81%, Sn 17%"}, {"frequency_cm-1": 211, "symmetry": "B2g", "kinetic_energy_and_motion": "Ca 75%, Sn 25%"}], "optical_modes_by_where_symmetry_allows_them": {"Raman": "6Ag + 3B1g + 6B2g + 3B3g", "infrared": "5B1u + 2B2u + 5B3u", "neither Raman nor infrared": "3Au"}}, "structure": {"cell": {"a": 7.352, "b": 4.607, "c": 7.93}, "sites": [["Ca", "4c", 0.0186, 0.25, 0.187], ["Pt", "4c", 0.2909, 0.25, 0.8961], ["Sn", "4c", 0.1681, 0.25, 0.5755]], "relaxed_in": "r²SCAN", "starting_structure": "a calculated one from the Materials Project"}, "ground_state": {"method": "r²SCAN", "program": "dft", "energy_above_hull_meV_per_atom": 0, "magnetic_order": "none"}, "notes_on_the_results": {"notes": ["In r²SCAN the crystal has no gap, so any laser would be in resonance.", "A separate calculation of its harmonic spectrum, by frozen waves, found no imaginary mode at its own wavevectors."]}, "run_times": {"this_property": ["r²SCAN DFPT Γ-point phonons with their ground state (12 atoms, 320 k-points): 21 min on 16 vCPUs (AMD EPYC)."]}}